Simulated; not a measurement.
{"formula": "Rb5AuO", "space_group": "C2/c", "property": "Mössbauer parameters", "of": {"nucleus": "197Au"}, "method": {"name": "r²SCAN", "program": "dft", "known_error": "Those of linear gold(I) were 11 to 38% too small, and those of square-planar gold(III) up to 1.9 mm/s off, most of all where the measured one is near zero."}, "notes": ["Spin–orbit coupling is left out, which can move the gradients at and beside Au. In our tests it moved some heavy elements' by next to nothing, and Bi's in Bi₂Se₃ by over half.", "The line was fitted to shifts from −1.47 to +2.45 mm/s, so one outside that range may be further off."], "values": {"sites": {"Au": {"isomer_shift_mm_per_s": null, "quadrupole_splitting_mm_per_s": -0.47, "Vzz_1e21_V_per_m2": -4.44, "asymmetry": 0.09, "Vzz_axis": "towards a neighbouring Rb"}}}, "structure": {"cell": {"a": 13.914, "b": 9.408, "c": 11.283, "beta": 114.48}, "sites": [["Rb", "4e", 0, 0.0617, 0.25], ["Rb", "8f", 0.0166, 0.2848, 0.9715], ["Rb", "8f", 0.2182, 0.0227, 0.613], ["Au", "4e", 0, 0.4346, 0.25], ["O", "4a", 0, 0, 0]], "relaxed_in": "r²SCAN", "starting_structure": "a calculated one from the Alexandria database"}, "ground_state": {"method": "r²SCAN", "program": "dft", "energy_above_hull_meV_per_atom": 27, "magnetic_order": "none"}, "notes_on_the_results": {"notes": ["The parameters are for atoms at rest. Velocities are for the γ ray of 77.3 keV. The splitting has the sign of eQVzz, for the ground level's tabulated quadrupole moment Q of +547 mb (Stone, IAEA, INDC(NDS)-0833, 2021).", "At Au the isomer shift comes out as +7.96 mm/s.", "At Au, a coarser mesh of k-points changes the quadrupole splitting by 0.03 mm/s.", "By Löwdin's projections in the DFT code, Au's d orbitals hold 9.96 electrons, and dxy + dx²−y² − (dxz + dyz)/2 − dz² is 0.00, with z along the axis of Vzz. These counts move charge from anions to cations, so they compare only between sites with like neighbours, and to about 0.03 electron. A positive imbalance makes Vzz more positive, but uneven p orbitals, which aren't counted, often outweigh it.", "The isomer shift is against a source in Pt, from the density at the nucleus by a straight line that is fitted to the measured shifts of 12 sites. It misses those by nearly a fifth of their range, so the shift isn't given as a value."]}, "run_times": {"this_property": ["r²SCAN single point with electric field gradients (14 atoms, 288 k-points): 4.4 min on 4 vCPUs (Intel Xeon).", "r²SCAN single point with electric field gradients on a coarser k-mesh as a check (14 atoms, 144 k-points): 56 s on 4 vCPUs (Intel Xeon).", "r²SCAN single point (14 atoms, 144 k-points): 16 s on 16 vCPUs (AMD EPYC).", "Together these used 26 vCPU-minutes."]}}